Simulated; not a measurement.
{"material": "amorphous Hf₅₇Al₂₄Mg₁₉ oxide", "nominal_atomic_percent": {"Al": 8.92, "Hf": 21.19, "Mg": 7.06, "O": 62.83}, "how_its_cells_were_made": "The learned potential PET-MAD-S 1.6 cooled 6 melts of about 100 atoms (starting temperature 3900 to 4400 K) at 87 to 97 K/ps, with its pressure corrected to DFT's, to 45% of their starting temperature, and then to 300 K in a few ps. VASP, in r²SCAN+rVV10 without spin, then relaxed each glass's atoms and volume at 0 K. Springs kept the hot anions from pairing. So fast a quench leaves more disorder than a real glass has, and the composition may really crystallise or unmix.", "cell": "Number 4 of 6. One cell's values scatter about the glass's.", "atoms_in_the_cell": {"Al": 10, "Hf": 21, "Mg": 7, "O": 64}, "structure": {"method": "A learned potential's quench, last relaxed in r²SCAN+rVV10 by our DFT code.", "cubic_cell_side_angstrom": 10.662, "positions_angstrom": {"Al": [[1.84, 4.46, 1.44], [5.92, 0.47, 4.38], [5.87, 7.52, 0.2], [0.21, 3.49, 9.7], [5.73, 7.57, 5.05], [4.56, 7.96, 2.34], [3.57, 7.89, 8.19], [7.03, 5.87, 2.46], [7.02, 3.82, 7.94], [5.16, 2.56, 5.91]], "Hf": [[1.02, 5.5, 6.8], [9.56, 8.12, 6.43], [6.64, 7.74, 8.0], [7.73, 9.13, 3.43], [5.26, 0.46, 0.95], [3.3, 2.28, 10.08], [10.14, 5.09, 3.83], [0.28, 1.89, 2.28], [1.81, 9.44, 0.5], [4.3, 0.31, 7.71], [9.07, 8.98, 10.31], [4.14, 5.38, 6.42], [5.7, 4.04, 0.56], [7.53, 0.23, 7.7], [0.75, 6.84, 9.6], [2.2, 7.76, 4.07], [4.21, 2.97, 3.16], [8.33, 2.16, 10.25], [9.44, 2.5, 5.65], [2.1, 2.68, 5.57], [0.72, 0.42, 8.12]], "Mg": [[2.69, 0.02, 3.13], [0.04, 10.44, 5.0], [7.7, 5.59, 5.98], [3.51, 6.11, 10.17], [8.24, 5.52, 9.92], [7.64, 2.36, 2.79], [10.0, 7.63, 2.3]], "O": [[2.85, 8.68, 2.19], [5.52, 9.1, 1.24], [4.55, 6.7, 1.12], [1.5, 2.99, 0.27], [1.75, 9.59, 4.51], [7.52, 2.1, 8.32], [5.9, 2.3, 4.31], [4.37, 2.42, 1.17], [7.27, 5.75, 8.05], [0.49, 4.87, 8.66], [3.33, 4.48, 2.29], [8.23, 3.8, 6.6], [10.29, 1.41, 4.03], [0.07, 9.72, 6.79], [8.68, 0.72, 6.14], [8.46, 8.93, 7.94], [4.08, 4.16, 10.01], [2.49, 4.02, 6.98], [0.3, 9.94, 9.71], [7.21, 8.18, 9.95], [3.31, 0.25, 0.43], [5.4, 3.75, 7.19], [5.95, 0.94, 6.37], [0.72, 6.69, 3.28], [10.33, 1.94, 9.03], [9.46, 7.01, 9.77], [2.41, 6.29, 5.5], [9.23, 1.8, 1.42], [6.98, 3.88, 9.76], [6.25, 4.25, 2.52], [3.94, 3.77, 5.01], [2.49, 1.29, 8.54], [8.21, 0.13, 9.76], [7.47, 7.61, 5.99], [6.46, 7.42, 3.14], [9.38, 3.95, 10.45], [2.88, 6.23, 8.07], [8.6, 8.89, 1.64], [4.97, 7.34, 9.3], [0.54, 3.98, 2.49], [7.36, 0.39, 3.27], [5.89, 9.69, 7.98], [4.19, 7.65, 4.04], [8.78, 3.54, 3.98], [6.71, 2.04, 0.92], [3.64, 1.49, 6.15], [5.82, 5.73, 5.25], [0.4, 7.28, 7.59], [2.39, 2.05, 3.56], [0.42, 3.97, 5.38], [9.8, 6.14, 5.67], [0.3, 8.1, 0.71], [3.09, 9.48, 7.62], [6.87, 5.96, 0.67], [4.84, 7.44, 6.78], [0.62, 1.61, 6.4], [6.06, 9.39, 4.71], [4.63, 0.55, 2.99], [9.46, 8.88, 4.43], [2.48, 8.06, 9.78], [4.98, 1.19, 9.48], [1.1, 0.15, 1.86], [8.75, 6.1, 2.8], [1.7, 5.69, 0.27]]}}, "density": {"method": "The volume that VASP's r²SCAN+rVV10 gave after the learned potential's quench.", "known_error": "It was 4% from the measured density (root mean square) in 45 oxide glasses and dense films.", "g_per_cm3": 7.14}, "thermal_conductivity": {"method": "Calculated by the harmonic theory of Allen and Feldman, in r²SCAN+rVV10 without spin, by our plane-wave PAW DFT code. That relaxed the cell's atoms again at its volume, to 0.003 eV/Å, and found its force constants by perturbation theory, at 500 eV and Γ. They were interpolated to 4×4×4 wavevectors, with the long-ranged forces of the Born charges. A mode's diffusivity sums its couplings to the others by the heat flux, and we gave that sum's delta function a Gaussian's standard deviation of 1.2 meV, which is four spacings of the lower half of the modes. The modes have Bose–Einstein statistics, and the structure is frozen at every temperature. Anharmonicity, the long free paths of sound waves, any electrons' heat and a film's interfaces are left out.", "known_error": "It usually reads low, and it failed its check on films. For about 55 bulk oxide glasses at room temperature, it gave a median 0.8 of the measured value, and 0.65 to 1.1 for eight in ten. About a quarter of those were measured as diffusivities, which we multiplied by our own heat capacities. For 19 oxide and nitride films the median was 0.8 too, but that range was 0.5 to 1.6, and it predicted the changes between one laboratory's films no better than assuming none. In–Zn and In–Ga–Zn oxides read 0.45 to 0.75, and no oxide of Hf or Zr could be checked. Other temperatures are nearly unchecked, and the cold values can be much lower still, as Si₃N₄'s was at 100 K.", "at_300_k_w_per_m_k": 0.852, "along_x_y_and_z_at_300_k_w_per_m_k": [0.836, 0.904, 0.817], "by_temperature_w_per_m_k": {"100 K": 0.384, "150 K": 0.553, "200 K": 0.684, "250 K": 0.782, "300 K": 0.852, "400 K": 0.942, "500 K": 0.993, "600 K": 1.02}}, "dielectric_response": {"method": "Perturbation theory in r²SCAN+rVV10 by our DFT code, on a shifted 2×2×2 mesh, with the ions' part from the harmonic modes at Γ. One soft mode can dominate that part in a cell.", "known_error": "These weren't themselves checked against measurements. In 356 oxide cells both constants were a median 2% above those of a method in VASP, whose static constant erred by about 25% against measured oxides. That one was 1.6 to 1.8 times too high for five of nine films with much La or Zr, and only 0.4 to 0.6 of the four highest measured constants, those of Nb₂O₅, SrTa₂O₆, LaLuO₃ and a bismuth borate.", "electronic_dielectric_constant": 3.75, "static_dielectric_constant": 14.7, "mean_born_charges_e": {"Al": 2.95, "Hf": 4.78, "Mg": 2.14, "O": -2.26}}, "run_times": ["r²SCAN+rVV10 relaxation, perturbation theory with a field and Allen–Feldman sums in our DFT code (102 atoms): 588 s on 16 vCPUs (AMD EPYC)."]}